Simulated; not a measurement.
{"formula": "Ba2TmNbO6", "space_group": "Fm-3m", "property": "point defect", "of": {"defect": "Nb vacancy"}, "method": {"name": "HSE06 supercell at one k-point, with the atoms held where r²SCAN left them after a search in PBEsol, and corrected for its size", "program": "VASP 6.6.1, with our DFT code for the band gap and the permittivities, and pydefect 0.10.1 for the correction"}, "notes": ["Only the nearest neighbours are listed, so longer bonds may be left out.", "In such a compound of Nb, HSE06's gap may be too wide as well as too narrow, and the levels' depths err with it.", "The remaining notes are on the crystal's structure and ground state.", "Tm is calculated as trivalent, with its 4f electrons held in the core, so their moment and levels are left out. Its PAW file is pslibrary's, regenerated with an added f projector that was set by agreement with VASP.", "Tm's empty 4f level may really lie below the conduction band, and narrow the gap.", "The gap in r²SCAN is usually too narrow, unless a real 4f level lies inside it."], "caution": "Some of these results are doubtful; see the notes after them.", "structure": {"cell": {"a": 8.396}, "sites": [["Ba", "8c", 0.25, 0.25, 0.25], ["Tm", "4a", 0, 0, 0], ["Nb", "4b", 0.5, 0.5, 0.5], ["O", "24e", 0.2622, 0, 0]], "relaxed_in": "r²SCAN", "starting_structure": "a calculated one from the Materials Project"}, "values": {"host_band_gap_eV": 4.5, "stable_charges": [3, -1, -5], "transition_levels": [{"charges": "+3/-1", "above_valence_band_eV": 1.62, "below_conduction_band_eV": 2.88}, {"charges": "-1/-5", "above_valence_band_eV": 2.07, "below_conduction_band_eV": 2.42}]}, "ground_state": {"method": "r²SCAN", "program": "our DFT code", "energy_above_hull_meV_per_atom": 0, "magnetic_order_without_4f_moments": "none"}, "notes_on_the_results": {"notes": ["Charges from +3 to −5 were calculated, in a supercell of 60 atoms whose images lie 10.3 Å apart. There, at one mean-value k-point, away from Γ, VASP relaxed 69 defect structures with PBEsol, and then, with r²SCAN, the best at each charge that the defect held. A relaxation stops, often at its first step in the second functional, once it is predicted to gain under 4 meV more in the first or 8 meV in the second, and that gain is counted. One that runs out of steps may have up to 50 meV left. The size correction (after Kumagai and Oba) uses a static permittivity of 45.", "VASP then ran HSE06 on nine of the defect's structures and on the perfect cell, with the atoms held. Those are the states that were stable in r²SCAN or might become so, and the hybrid hasn't tested any other charge. The valence-band top is the perfect cell's highest level, moved by r²SCAN's step from its k-point to the true top, and the gap of 4.5 eV is HSE06's by our DFT code. The 4f electrons of Tm are held in the core, so any band edge, level or trapping that they would bring is left out.", "As the Fermi level rises through the gap, the defect's charge goes from +3 to −1, then −5. (+3/−1) lies 1.62 eV above the valence-band top and 2.88 eV below the conduction-band bottom. It takes more than one electron at once (negative U), and there the charge +2 lies 0.37 eV higher, +1 lies 0.26 eV higher and 0 lies 0.54 eV higher. (−1/−5) lies 2.07 eV above the valence-band top and 2.42 eV below the conduction-band bottom. It takes more than one electron at once (negative U), and there the charge −2 lies 0.33 eV higher, −3 lies 0.24 eV higher and −4 lies 0.54 eV higher.", "Counting from the valence-band top, the study from r²SCAN's energies, in the same gap, has (+3/−1) at 1.53 eV; (−1/−5) at 2.03 eV.", "At a charge of −5, its 6 nearest O (at first 2.00 Å away) move about 0.2 Å outwards. At a charge of −1, one O atom nearby moves 1.7 Å towards the site, and then has 2 O at 1.48 Å. At a charge of +3, one O atom nearby moves 1.6 Å, and then has 2 O at 1.46 Å, while one other O atom moves 1.6 Å, and 6 atoms have between them formed 4 O–O bonds of 1.46 Å.", "At a charge of −2, HSE06 leaves a force of 1.8 eV/Å, net of any in the perfect cell, on an atom of a localised state that misses being stable by 0.33 eV, so that state might gain up to some tenths of an eV by relaxing.", "At a charge of −3 or above, the vacancy's holes can bond the anions around it in many ways. So further starting structures brought those anions together, or moved one towards the empty site. The most promising new structures, if any, were also relaxed in r²SCAN, and count where it finds them clearly lower. A still lower one isn't ruled out. At a charge of −5 the correction for the cell's size is 2.7 eV. It takes the charge as a point, and hasn't been tested here at so high a charge, so what rests on that state is less sure than usual. Not every starting structure settled in the search for a distortion that traps a hole at a charge of −5, so a lower state at a charge of −4 may have been missed.", "Another form of this crystal is 1 meV per atom lower, so this one may be unstable to a distortion that this supercell can't hold."], "on_the_method": {"known_error": "This sort of defect wasn't checked systematically, but donors' levels deeper than 0.1 eV were 0.3 eV from measured ones on average, and anion vacancies' 0.5 eV."}}, "run_times": {"this_property": ["Our DFT code, r²SCAN single point (10 atoms, 4×4×4 k-mesh): 6 s on 4 vCPUs (AMD EPYC).", "Our DFT code, HSE06 single point (10 atoms, 4×4×4 k-mesh): 11 s on 16 vCPUs (AMD EPYC).", "Our DFT code, r²SCAN single point with band energies (10 atoms, 5×5×5 k-mesh, bands at 4 k-points): 5 s on 4 vCPUs (AMD EPYC).", "Our DFT code, r²SCAN DFPT Γ-point phonons, permittivity and Born charges with their ground state (10 atoms, 4×4×4 k-mesh, 4×4×4 k-mesh for the field's response in a reduced basis, 8×8×8 k-mesh for the sum of the electric susceptibility): 3.4 min on 4 vCPUs (AMD EPYC).", "pydefect, finite-size charge corrections, 94 runs: 2 to 5 s each on 4 vCPUs, summing to 3.5 min.", "Its runs, timed or not, include those on the perfect crystal, and the semilocal search for the defect's structures."]}}